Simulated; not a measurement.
{"formula": "Sc6Ga2CO", "space_group": "P4/mmm", "property": "relaxed structure and formation energy", "method": {"name": "r²SCAN", "program": "dft", "known_error": "On alloys and other crystals with few anions or none in our tests, it missed measured formation enthalpies by 0.05 eV per atom and volumes by 1.5% on average. Its competing phases and elements may have used one too. Put on one zero, their energies agreed within 0.13 meV per atom in nine of ten, but about one magnetic run in fifty ended in another state."}, "notes": ["A learned potential took the relaxation's first steps, and DFT finished it. No distortion of lower symmetry was looked for, except any that an order of spins or orbitals brings, so the crystal may be unstable against one.", "The hull is built from a list of measured and predicted phases of these elements, in the same method. Most of those were relaxed by a learned potential and then loosely by DFT, which in a few left the potential's cell as it was.", "In our tests the cohesive energies of 22 transition metals missed by 0.4 eV per atom on average, and a compound carries its elements' errors in proportion.", "The states at the Fermi level are averaged over about 0.1 eV.", "A label such as Sc1 counts that element's sites, in the structure's order."], "values": {"formation_energy_eV_per_atom": -1.227, "energy_above_hull_meV_per_atom": 23, "cohesive_energy_eV_per_atom": 5.26, "band_gap_eV": 0.0, "states_at_fermi_level_per_eV_per_atom": 0.52, "unenhanced_sommerfeld_coefficient_mJ_per_K2_per_mol_of_atoms": 1.22, "density_g_per_cm3": 4.25, "volume_Å3_per_atom": 17.07, "magnetic_order": "none", "dimensions_of_bonding": 3, "is_polar": false, "nearest_neighbours_Å": {"Sc–C": 2.2, "Sc–O": 2.2, "Sc–Ga": 3.08}, "neighbours": {"Sc1": "2 O at 2.20 Å (180° apart), 4 Ga at 3.08 Å and 8 Sc (4 at 3.11 and 4 at 3.12 Å)", "Sc2": "2 C at 2.20 Å (180° apart), 8 Sc at 3.11 Å and 4 Ga at 3.15 Å", "Sc3": "1 C at 2.20 Å, 1 O at 2.20 Å (C–Sc–O 180°), 8 Sc (4 at 3.11 and 4 at 3.12 Å) and 4 Ga at 3.11 Å", "Ga": "12 Sc (4 at 3.08, 4 at 3.11 and 4 at 3.15 Å) [cuboctahedron]", "C": "6 Sc at 2.20 Å [CSc₆ octahedron]", "O": "6 Sc at 2.20 Å [OSc₆ octahedron]"}, "lowest_mixture_of_other_formulas": [{"formula": "Sc3GaC", "space_group": "Pm-3m", "share_of_atoms": 0.5, "formation_energy_eV_per_atom": -0.786, "structure_is_from": "the Materials Project"}, {"formula": "Sc3GaO", "space_group": "Pm-3m", "share_of_atoms": 0.5, "formation_energy_eV_per_atom": -1.639, "structure_is_from": "OQMD"}], "energy_above_that_mixture_meV_per_atom": -15}, "structure": {"cell": {"a": 4.404, "c": 8.801}, "sites": [["Sc", "2e", 0, 0.5, 0.5], ["Sc", "2f", 0, 0.5, 0], ["Sc", "2g", 0, 0, 0.2495], ["Ga", "2h", 0.5, 0.5, 0.2555], ["C", "1a", 0, 0, 0], ["O", "1b", 0, 0, 0.5]], "relaxed_in": "r²SCAN", "before_relaxation": {"source": "a calculated one from the Alexandria database", "space_group": "P4/mmm", "cell": {"a": 4.426, "c": 8.847}, "sites": [["Sc", "2e", 0, 0.5, 0.5], ["Sc", "2f", 0, 0.5, 0], ["Sc", "2g", 0, 0, 0.2492], ["Ga", "2h", 0.5, 0.5, 0.2549], ["C", "1a", 0, 0, 0], ["O", "1b", 0, 0, 0.5]]}}, "notes_on_the_results": {"notes": ["The formation energy is relative to hcp Sc (ferromagnetic in r²SCAN, unlike the real metal; the moments lower that metal by about 40 meV per Sc atom), α-Ga, graphite and O₂ molecules.", "The crystal lies 23 meV per atom above another structure of this formula, one built by analogy with a form of Sc₆Al₂CO, in space group Fm-3m. That structure has a formation energy of −1.250 eV per atom and 17.0 Å³ per atom, and is listed with 10 atoms in its primitive cell. On its own mesh of k-points, that structure's gap is zero in r²SCAN.", "The relaxed crystal is itself among the listed phases, one from Alexandria.", "No lower state came from starting with parallel or opposed spins."]}, "run_times": {"relaxation_and_ground_state": ["The learned potential PET-MAD, first guess at the structure, which DFT may not use (10 atoms): 13 s on 4 vCPUs (Intel Xeon).", "r²SCAN single point, 11 runs: from 9 s (10 atoms, 192 k-points, light settings) to 37 s (10 atoms, 192 k-points, spin-polarised, light settings) on 4 vCPUs (AMD EPYC), summing to 3.5 min.", "r²SCAN single point (20 atoms, 96 k-points, spin-polarised, light settings): 18 s on 16 vCPUs (AMD EPYC).", "r²SCAN relaxation (10 atoms, 216 k-points, 5 steps): 16 s on 4 vCPUs (AMD EPYC).", "r²SCAN single point with band energies (10 atoms, 294 k-points, bands at 144 k-points): 11 s on 16 vCPUs (AMD EPYC).", "Together these used 24 vCPU-minutes."]}}